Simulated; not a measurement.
{"property": "migration barrier of a dopant or an impurity", "host": "In2O3", "host_structure": "bixbyite", "guest": "S", "defect": "interstitial S", "charge": 2, "unpaired_electrons": 0, "choice_of_charge": "A rough first look in r²SCAN tried the charges +2, 0 and −2. This one was taken as the lowest of those over part of the gap. It needn't be the stable one at a given Fermi level.", "definition": "The highest point of the lowest path that was found on which the guest can travel without end in at least one direction, counted from the defect's lowest form (a form is a relaxed local minimum), at a fixed charge and spin. As for diffusion in equilibrium, the path needn't pass through that form, though a guest that starts there has to get out of it first. The guest may take a host atom's site while that atom stays beside it (within 3.3 Å for the lowest form, unless the path has a lower one, and about 4.7 Å on the way, or 0.3 Å more in the larger cell). It leaves out the energy to form the defect, and any trapping at others.", "method": "Plane-wave PAW DFT in our DFT code, on the host's r²SCAN lattice, with the supercell fixed and all atoms free. Forms were relaxed from many starts and joined by climbing-image elastic bands, in r²SCAN at 420 eV, in 80 sites with one mean-value k-point. The search then went on from its low forms and hops in 320 sites with one mean-value k-point. In all it took 207 relaxations and 170 bands in r²SCAN. r²SCAN's barrier is from single points on the deciding structures, at 520 eV with 2×2×2 k-points. HSE06's adds to each of those the change from r²SCAN to HSE06 in the 80-site cell, where both relaxed the forms and the bands. HSE06 had no search of its own. The barrier has no spin polarisation. Single points at 420 eV, with the searches' k-points, then tested the lowest form and the highest saddle against r²SCAN's triplet and, if that lay under 2.5 eV above, against a start with opposite spins. Warnings about magnetism can come from those. A charged cell has a uniform background, and no correction, which would nearly cancel in a barrier. There is no zero-point, thermal, spin–orbit or added dispersion term.", "known_errors": "Against measured barriers of interstitials, r²SCAN missed 13 in covalent semiconductors, mostly silicon, by 0.11 eV on average (at worst 0.75 too low); 5 of H, Li and He in TiO₂, SnO₂ and In₂O₃ by 0.42 eV on average (at worst 1.15 too low); and 10 loosely measured ones, most in nitrides, by 0.43 eV on average (at worst 1.15 too low). HSE06 did about as well. None was of a halogen or in HfO₂, ZrO₂ or Al₂O₃, and a measured barrier can include trapping or be along a harder direction. The search can miss a lower form or path. A second one, with other random starts and twice the effort, moved 3 of 97 barriers by over 0.1 eV. VASP, on the same structures, came within 0.02 eV of 18 r²SCAN barriers of closed-shell defects in hosts with a gap, on average, and 0.11 at worst.", "migration_barrier_eV": {"r2SCAN": 1.46, "HSE06": 1.53}, "r2SCAN_barrier_is_for_travel": "in all three dimensions", "directions": {"about": "These are r²SCAN's as relaxed, and those by extent count from form A. Directions and planes are in the conventional cell, and stand for their equivalents, which together may span more dimensions than one path does. All but the lowest had a lighter search, and so are upper bounds.", "r2SCAN_barriers_by_extent_of_travel_eV": {"in all three dimensions": 1.46}}, "path": {"about": "Structures and energies here are r²SCAN's as relaxed, before the final single points, and energies count from form A. A letter stands for all of a form's copies by symmetry, and a hop may be taken either way. Up to five of the lowest forms are listed, with those on the path. Other atoms than those named may lie well off their sites.", "forms": {"A": {"r2SCAN_energy_eV": 0.0, "is": "S between the sites. Nearest to the guest are 2 O at 1.57 to 1.60 Å."}, "B": {"r2SCAN_energy_eV": 0.1, "is": "S between the sites. Nearest to the guest are 2 O at 1.56 to 1.59 Å."}, "C": {"r2SCAN_energy_eV": 0.1, "is": "S between the sites. Nearest to the guest are 2 O at 1.62 to 1.64 Å."}, "D": {"r2SCAN_energy_eV": 0.26, "is": "S between the sites. Nearest to the guest are 2 O at 1.60 to 1.61 Å."}, "E": {"r2SCAN_energy_eV": 0.28, "is": "S between the sites. Nearest to the guest are 2 O at 1.62 to 1.64 Å."}, "F": {"r2SCAN_energy_eV": 0.7, "is": "S between the sites. Nearest to the guest are 2 O at 1.60 Å."}, "G": {"r2SCAN_energy_eV": 1.16, "is": "S between the sites. Nearest to the guest are 2 O at 1.63 to 1.64 Å."}}, "hops": [{"hop": 1, "between": ["A", "F"], "largest_moves": "S by 1.4 Å", "r2SCAN_energies_along_it_eV": [0.0, 0.13, 0.33, 1.2, 1.37, 1.06, 0.7]}, {"hop": 2, "between": ["G", "F"], "largest_moves": "S by 1.0 Å, O by 0.9 Å and O by 0.8 Å", "r2SCAN_energies_along_it_eV": [1.16, 1.26, 1.46, 1.16, 0.77, 0.7], "is_the_highest": true}, {"hop": 3, "between": ["G", "B"], "largest_moves": "S by 1.4 Å", "r2SCAN_energies_along_it_eV": [1.15, 1.34, 1.06, 0.67, 0.42, 0.15, 0.1]}, {"hop": 4, "between": ["A", "B"], "largest_moves": "O by 1.0 Å, O by 0.8 Å and S by 0.6 Å", "r2SCAN_energies_along_it_eV": [0.0, 0.11, 0.2, 0.14, 0.1]}, {"hop": 5, "between": ["A", "A"], "largest_moves": "S by 1.3 Å", "r2SCAN_energies_along_it_eV": [0.0, 0.23, 0.63, 0.29, 0.21, 0.0]}], "a_sequence_of_hops_that_repeats": [1, 2, 3, 4, 5], "at_the_highest_saddle": "Nearest to the guest are 2 O at 1.62 to 1.68 Å."}, "r2SCAN_as_relaxed_by_sites_in_the_supercell_eV": {"80": 1.48, "320": 1.46, "80, for the larger cell's form and saddle": 1.57}, "structures": {"about": "The cells are the host's r²SCAN ones. The atoms are those within 4.5 Å of the guest, in Å from it, as r²SCAN relaxed them. The saddle needn't lie beside the lowest form.", "space_group": "Ia-3 (206)", "conventional_cell_ang": [[10.157, 0.0, 0.0], [0.0, 10.157, 0.0], [0.0, 0.0, 10.157]], "supercell_ang": [[-10.157, 10.157, 10.157], [10.157, -10.157, 10.157], [10.157, 10.157, -10.157]], "lowest_form": ["S 0.00 0.00 0.00", "O -0.07 -1.55 -0.27", "O 0.33 0.78 -1.35", "In -2.33 -0.07 -0.60", "In 1.66 -0.29 2.08", "O 2.55 1.18 0.82", "O -2.45 1.62 0.78", "In 1.62 2.57 -0.63", "O -2.81 -1.38 0.92", "In 1.60 -2.82 -0.64", "O 0.48 1.15 3.06", "O 0.06 -1.59 2.90", "O 2.79 -1.63 0.75", "In -1.14 -2.73 1.57", "O 0.05 3.34 0.69", "O 2.47 -1.35 -2.03", "In -1.13 2.47 2.26", "O -2.37 -1.70 -1.99", "In 1.57 0.15 -3.23", "O -2.75 1.19 -2.16", "In 3.69 -0.10 -0.62", "O 2.88 1.45 -1.98", "In -1.16 2.51 -2.87", "O 0.47 -3.99 0.79", "O 0.04 -3.67 -1.99", "O 0.46 3.69 -2.04", "In -3.74 0.28 2.03", "O -2.30 1.03 3.48", "O 0.05 1.42 -4.20", "O 0.47 -1.32 -4.27", "In -0.77 -0.09 4.43"], "highest_saddle": ["S 0.00 0.00 0.00", "O 1.45 0.65 0.31", "O -0.25 -0.28 -1.64", "In 1.21 -1.87 -1.03", "In -2.00 1.45 -0.73", "O -0.41 2.47 0.74", "O -0.42 -2.69 0.03", "In 0.66 1.42 2.29", "O -2.82 -0.09 0.64", "O -0.86 -0.07 2.87", "In -1.82 -1.66 1.74", "O 2.30 -0.29 -2.17", "In 0.78 1.24 -3.01", "O -0.83 2.51 -2.14", "O 2.36 -2.53 0.61", "In 3.32 1.21 -0.89", "O 1.91 -0.17 3.16", "O 1.94 2.62 -1.79", "O -3.13 0.26 -2.13", "In 0.40 3.80 -0.75", "In 3.32 -1.06 1.80", "In -1.90 -1.05 -3.41", "O -0.39 -2.86 2.88", "In 0.71 -3.95 1.41", "O -3.23 2.76 0.29", "In -4.01 -1.32 -0.77", "O -3.20 -2.88 0.55", "O -2.79 -2.52 -2.21", "In -1.84 3.55 1.85", "O -0.41 0.19 -4.40", "O 2.06 -3.21 -2.29", "In -1.85 -3.97 -0.80", "O -0.52 2.73 3.49", "In 0.38 -1.31 4.26", "O 4.48 -0.22 0.19"]}, "warnings_in_any_run_including_those_set_aside": {"cutoff_below_recommended": "The cutoff of 420 eV is below the recommended 500 eV.", "neb_end_point": "The first end point is at least 0.079 eV higher than another geometry on the same side of the energy maximum, so the barrier from this end point is underestimated.", "lost_moment": "An atom or the cell lost its initial magnetic moment."}, "run_times": ["a first look at one charge, with several r²SCAN relaxations side by side, in our DFT code (81 atoms): 294 s on 16 vCPUs (AMD EPYC).", "a stretch of the search, which is many r²SCAN relaxations and elastic bands, in our DFT code, 4 runs (81 atoms): 1,172 to 7,103 s each on 16 vCPUs (AMD EPYC).", "r²SCAN single point, in our DFT code, 2 runs (81 atoms): 18 to 26 s each on 16 vCPUs (AMD EPYC).", "a stretch of the search, which is many r²SCAN relaxations and elastic bands, in our DFT code, 5 runs (321 atoms): 4,534 to 7,961 s each on 32 vCPUs (AMD EPYC).", "r²SCAN single point, at the higher cutoff and on the finer mesh, in our DFT code, 7 runs (321 atoms): 552 to 772 s each on 16 vCPUs (AMD EPYC).", "relaxations in r²SCAN and then in HSE06, in our DFT code, 2 runs (81 atoms): 100 to 116 s each on 16 vCPUs (AMD EPYC, Intel Xeon).", "elastic bands in r²SCAN and then in HSE06, with their ends' relaxations, in our DFT code, 5 runs (81 atoms): 352 to 573 s each on 16 vCPUs (AMD EPYC).", "HSE06 single point, in our DFT code (81 atoms): 60 s on 16 vCPUs (AMD EPYC).", "r²SCAN single points that test a closed shell against spin-polarised states, in our DFT code (321 atoms): 839 s on 32 vCPUs (AMD EPYC).", "r²SCAN and HSE06 single points that test a closed shell against spin-polarised states, in our DFT code, 2 runs (81 atoms): 286 to 353 s each on 16 vCPUs (AMD EPYC)."]}